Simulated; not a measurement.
{"material": "amorphous Hf₇₉Si₂₁ oxynitride with 7% N", "nominal_atomic_percent": {"Hf": 26.94, "N": 4.61, "O": 61.29, "Si": 7.16}, "how_its_cells_were_made": "The learned potential PET-MAD-S 1.6 cooled 6 melts of about 98 atoms (starting temperature 4100 to 4400 K) at 90 to 97 K/ps, with its pressure corrected to DFT's, to 45% of their starting temperature, and then to 300 K in a few ps. VASP, in r²SCAN+rVV10 without spin, then relaxed each glass's atoms and volume at 0 K. Springs kept the hot anions from pairing. So fast a quench leaves more disorder than a real glass has, and the composition may really crystallise or unmix.", "cell": "Number 2 of 6. One cell's values scatter about the glass's.", "atoms_in_the_cell": {"Hf": 26, "N": 4, "O": 60, "Si": 7}, "structure": {"method": "A learned potential's quench, last relaxed in r²SCAN+rVV10 by our DFT code.", "cubic_cell_side_angstrom": 10.609, "positions_angstrom": {"Hf": [[6.79, 7.87, 9.68], [3.25, 0.63, 6.62], [0.74, 5.55, 8.22], [9.35, 8.67, 4.21], [0.47, 1.67, 7.95], [1.92, 9.89, 9.83], [3.96, 8.37, 4.06], [4.04, 5.02, 5.91], [3.68, 7.14, 9.93], [1.28, 5.64, 4.76], [7.92, 2.97, 8.62], [3.1, 3.66, 9.24], [6.71, 6.87, 4.7], [1.84, 8.31, 6.85], [5.75, 6.05, 1.62], [3.82, 0.93, 1.51], [1.26, 2.37, 4.16], [3.18, 4.28, 1.85], [5.35, 8.64, 6.99], [9.22, 5.32, 2.99], [5.2, 1.12, 9.35], [9.24, 8.63, 7.52], [0.96, 7.4, 1.9], [0.2, 2.53, 0.46], [9.05, 0.8, 2.6], [6.17, 9.39, 1.88]], "N": [[5.61, 7.51, 3.09], [10.45, 9.51, 2.73], [3.51, 9.21, 5.92], [5.3, 7.94, 0.52]], "O": [[10.58, 6.85, 3.72], [3.47, 1.86, 8.28], [9.66, 1.42, 4.5], [3.03, 6.64, 4.49], [2.93, 2.44, 2.68], [9.81, 6.59, 1.17], [0.11, 8.53, 5.8], [5.15, 6.68, 5.99], [1.78, 3.69, 0.37], [2.21, 8.61, 3.04], [4.19, 2.55, 0.12], [8.05, 4.58, 7.44], [7.18, 3.44, 10.44], [2.91, 8.48, 8.6], [0.35, 7.61, 8.16], [4.91, 10.45, 7.82], [8.24, 7.21, 3.35], [5.69, 0.48, 0.81], [1.3, 3.54, 8.22], [9.36, 3.87, 1.34], [7.29, 4.77, 2.24], [4.5, 10.07, 2.84], [5.21, 7.25, 8.56], [7.19, 8.9, 7.97], [1.48, 1.79, 6.15], [4.57, 1.61, 5.58], [7.82, 9.89, 3.1], [2.07, 6.24, 6.66], [7.43, 6.17, 0.11], [7.36, 0.97, 9.31], [4.7, 4.91, 2.88], [1.5, 10.35, 7.76], [8.17, 5.07, 4.78], [4.08, 4.52, 7.76], [9.72, 2.58, 9.34], [7.19, 1.65, 5.42], [6.41, 8.72, 5.32], [9.18, 1.82, 7.07], [8.83, 7.54, 9.33], [8.77, 10.04, 5.91], [2.46, 4.01, 4.87], [1.99, 10.58, 1.4], [1.95, 8.07, 0.3], [9.33, 0.78, 0.58], [2.33, 5.72, 9.35], [10.37, 5.25, 6.33], [0.08, 4.17, 3.83], [1.86, 5.72, 2.33], [3.68, 10.57, 10.21], [5.66, 3.94, 5.5], [7.61, 2.13, 2.23], [4.23, 5.35, 0.36], [1.16, 1.19, 9.84], [9.57, 10.16, 8.89], [6.12, 2.41, 7.69], [8.4, 7.03, 6.31], [7.65, 9.43, 0.19], [0.27, 1.83, 2.35], [9.86, 5.21, 9.53], [1.89, 0.4, 4.06]], "Si": [[1.42, 10.07, 2.86], [8.65, 1.06, 5.74], [8.76, 5.41, 6.26], [8.48, 0.02, 10.02], [5.89, 2.43, 6.04], [7.75, 3.45, 1.34], [9.04, 6.3, 10.35]]}}, "density": {"method": "The volume that VASP's r²SCAN+rVV10 gave after the learned potential's quench.", "known_error": "It was 4% from the measured density (root mean square) in 45 oxide glasses and dense films.", "g_per_cm3": 8.14}, "thermal_conductivity": {"method": "Calculated by the harmonic theory of Allen and Feldman, in r²SCAN+rVV10 without spin, by our plane-wave PAW DFT code. That relaxed the cell's atoms again at its volume, to 0.003 eV/Å, and found its force constants by perturbation theory, at 500 eV and Γ. They were interpolated to 4×4×4 wavevectors, with the long-ranged forces of the Born charges. A mode's diffusivity sums its couplings to the others by the heat flux, and we gave that sum's delta function a Gaussian's standard deviation of 1.3 meV, which is four spacings of the lower half of the modes. The modes have Bose–Einstein statistics, and the structure is frozen at every temperature. Anharmonicity, the long free paths of sound waves, any electrons' heat and a film's interfaces are left out.", "known_error": "It usually reads low, and it failed its check on films. For about 55 bulk oxide glasses at room temperature, it gave a median 0.8 of the measured value, and 0.65 to 1.1 for eight in ten. About a quarter of those were measured as diffusivities, which we multiplied by our own heat capacities. For 19 oxide and nitride films the median was 0.8 too, but that range was 0.5 to 1.6, and it predicted the changes between one laboratory's films no better than assuming none. In–Zn and In–Ga–Zn oxides read 0.45 to 0.75, and no oxide of Hf or Zr could be checked. Other temperatures are nearly unchecked, and the cold values can be much lower still, as Si₃N₄'s was at 100 K.", "at_300_k_w_per_m_k": 0.733, "along_x_y_and_z_at_300_k_w_per_m_k": [0.742, 0.729, 0.728], "by_temperature_w_per_m_k": {"100 K": 0.355, "150 K": 0.491, "200 K": 0.596, "250 K": 0.675, "300 K": 0.733, "400 K": 0.807, "500 K": 0.85, "600 K": 0.876}}, "dielectric_response": {"method": "Perturbation theory in r²SCAN+rVV10 by our DFT code, on a shifted 2×2×2 mesh, with the ions' part from the harmonic modes at Γ. One soft mode can dominate that part in a cell.", "known_error": "These weren't themselves checked against measurements. In 356 oxide cells both constants were a median 2% above those of a method in VASP, whose static constant erred by about 25% against measured oxides. That one was 1.6 to 1.8 times too high for five of nine films with much La or Zr, and only 0.4 to 0.6 of the four highest measured constants, those of Nb₂O₅, SrTa₂O₆, LaLuO₃ and a bismuth borate.", "electronic_dielectric_constant": 4.12, "static_dielectric_constant": 15.7, "mean_born_charges_e": {"Hf": 4.89, "N": -3.03, "O": -2.34, "Si": 3.62}}, "run_times": ["r²SCAN+rVV10 relaxation, perturbation theory with a field and Allen–Feldman sums in our DFT code (97 atoms): 727 s on 16 vCPUs (AMD EPYC)."]}